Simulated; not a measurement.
{"material": "amorphous As₄₉Ge₁₉S₃₂", "nominal_atomic_percent": {"As": 49.0, "Ge": 19.0, "S": 32.0}, "how_its_cells_were_made": "A learned potential (a NEP) cooled 6 melts of about 100 atoms (starting temperature 1200 K) at 0.7 K/ps, under 0.3 GPa, and another, PET-MAD, annealed them. VASP, in r²SCAN+rVV10 without spin, then relaxed each glass's atoms and volume at 0 K. The melts were cooled under a load, which was chosen to bring six trial glasses near their measured densities. So fast a quench leaves more disorder than a real glass has, and the composition may really crystallise or unmix.", "cell": "Number 6 of 6. One cell's values scatter about the glass's.", "atoms_in_the_cell": {"As": 50, "Ge": 19, "S": 33}, "structure": {"method": "A learned potential's quench, last relaxed in r²SCAN+rVV10 by our DFT code.", "cubic_cell_side_angstrom": 13.736, "positions_angstrom": {"As": [[3.53, 7.22, 11.48], [4.94, 0.2, 6.99], [13.11, 4.23, 3.76], [5.87, 9.02, 5.82], [3.05, 2.69, 9.29], [13.15, 4.54, 1.16], [5.29, 8.77, 0.24], [10.06, 1.35, 3.23], [1.27, 9.81, 5.89], [10.9, 9.34, 4.8], [5.78, 6.61, 2.94], [1.3, 4.43, 9.51], [0.71, 9.11, 12.43], [11.85, 2.84, 13.51], [13.04, 8.56, 1.98], [8.3, 0.06, 4.4], [12.6, 12.12, 3.26], [13.19, 9.9, 4.1], [7.92, 7.25, 10.39], [1.24, 2.94, 0.56], [10.58, 8.28, 2.49], [10.93, 1.22, 9.95], [3.18, 7.68, 1.14], [4.92, 4.29, 9.78], [11.13, 2.41, 6.09], [0.33, 0.47, 0.03], [10.08, 10.2, 1.02], [13.17, 1.34, 8.95], [3.75, 11.67, 12.25], [0.63, 3.9, 7.21], [1.89, 9.76, 0.92], [10.59, 11.72, 4.51], [3.27, 7.06, 7.08], [10.16, 13.5, 8.07], [3.51, 10.15, 8.85], [11.99, 4.07, 7.72], [11.41, 13.43, 11.84], [2.23, 2.72, 2.72], [2.87, 9.59, 11.17], [10.51, 9.0, 12.57], [5.16, 9.91, 3.64], [12.5, 10.8, 1.02], [1.22, 6.79, 12.17], [6.8, 8.79, 2.2], [3.72, 7.87, 3.52], [9.15, 2.0, 7.53], [4.09, 10.88, 0.79], [12.28, 0.31, 6.86], [6.73, 6.75, 5.18], [7.39, 1.98, 5.74]], "Ge": [[9.99, 7.6, 9.03], [3.79, 4.74, 2.27], [9.51, 3.61, 13.29], [3.4, 0.87, 1.72], [8.12, 10.06, 7.99], [8.7, 0.06, 13.63], [5.41, 11.7, 9.49], [1.17, 6.03, 6.18], [1.81, 11.88, 8.52], [0.39, 13.17, 10.12], [3.47, 2.22, 6.9], [3.35, 3.2, 12.64], [11.39, 5.76, 11.62], [11.54, 5.96, 6.3], [6.65, 0.41, 2.64], [8.48, 3.19, 2.78], [3.18, 6.02, 9.33], [2.71, 12.99, 6.53], [5.01, 5.44, 6.35]], "S": [[10.2, 9.82, 8.73], [8.25, 3.93, 4.87], [6.51, 2.53, 1.98], [8.31, 8.5, 12.26], [10.46, 0.3, 1.25], [4.56, 4.69, 0.17], [13.2, 7.46, 6.65], [11.46, 7.04, 13.43], [1.7, 1.15, 5.94], [9.35, 4.85, 11.43], [5.89, 11.44, 11.64], [4.61, 13.59, 3.32], [1.73, 13.1, 1.39], [12.57, 11.74, 10.87], [1.4, 0.63, 11.75], [9.01, 4.85, 1.38], [1.06, 5.78, 3.9], [0.08, 10.79, 7.56], [11.99, 6.96, 9.84], [11.3, 5.61, 4.08], [7.0, 12.78, 0.87], [12.71, 3.95, 11.74], [2.39, 11.51, 4.88], [4.16, 3.65, 5.28], [7.95, 9.91, 5.76], [4.65, 0.07, 9.26], [7.37, 12.08, 8.48], [6.73, 8.58, 8.95], [9.54, 6.65, 7.05], [8.12, 1.99, 12.63], [4.32, 1.21, 13.48], [9.37, 12.42, 11.99], [6.27, 4.63, 8.02]]}}, "density": {"method": "The volume that VASP's r²SCAN+rVV10 gave after the learned potential's quench.", "known_error": "It was about 4% under the measured density in 32 chalcogenide glasses and films.", "g_per_cm3": 3.96}, "thermal_conductivity": {"method": "Calculated by the harmonic theory of Allen and Feldman, in r²SCAN+rVV10 without spin, by our plane-wave PAW DFT code. That relaxed the cell's atoms again at its volume, to 0.003 eV/Å, and found its force constants by perturbation theory, at 300 eV and Γ. They were interpolated to 4×4×4 wavevectors, with the long-ranged forces of the Born charges. A mode's diffusivity sums its couplings to the others by the heat flux, and we gave that sum's delta function a Gaussian's standard deviation of 0.55 meV, which is four spacings of the lower half of the modes. The modes have Bose–Einstein statistics, and the structure is frozen at every temperature. Anharmonicity, the long free paths of sound waves, any electrons' heat and a film's interfaces are left out.", "known_error": "It usually reads low, and it failed its check on changes. For about 35 chalcogenide glasses and films at room temperature, it gave a median of about 0.75 of the measured value, and 0.6 to 1.15 for eight in ten. Most bulk selenides read about 0.7, as did Ge₂Sb₂Te₅, the best-measured film, while one laboratory's films and two Te-rich glasses mostly read high. It followed the changes among bulk Ge–Ga–Se glasses, but among like tellurides it did worse than assuming none. Other temperatures are unchecked, and many such glasses soften or crystallise below 600 K.", "at_300_k_w_per_m_k": 0.169, "along_x_y_and_z_at_300_k_w_per_m_k": [0.155, 0.152, 0.202], "by_temperature_w_per_m_k": {"100 K": 0.145, "150 K": 0.158, "200 K": 0.164, "250 K": 0.167, "300 K": 0.169, "400 K": 0.172, "500 K": 0.173, "600 K": 0.173}}, "dielectric_response": {"method": "Perturbation theory in r²SCAN+rVV10 by our DFT code, on one shifted k-point, with the ions' part from the harmonic modes at Γ. One soft mode can dominate that part in a cell.", "known_error": "These weren't checked against measurements, and defect levels in a quenched cell's gap can inflate them. In 99 chalcogenide cells the electronic constant was a median 6% above that of a method in VASP, and the static one 9%. In this cell, the program warned that the k-points may be too few for this response.", "electronic_dielectric_constant": 9.94, "static_dielectric_constant": 13.0, "mean_born_charges_e": {"As": 0.23, "Ge": 2.32, "S": -1.68}}, "run_times": ["r²SCAN+rVV10 relaxation, perturbation theory with a field and Allen–Feldman sums in our DFT code (102 atoms): 790 s on 16 vCPUs (AMD EPYC)."]}